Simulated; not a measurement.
{"formula": "KSrInAs2", "space_group": "C2/m", "property": "band gap", "method": {"name": "HSE06, without phonons or spin–orbit coupling, but for the values that name the coupling", "program": "dft", "known_error": "In our tests on 27 semiconductors to which it gave under 1 eV, HSE06 missed the measured gap by 0.2 eV on average."}, "notes": ["Coordinates of k are in the reciprocal axes of the conventional cell."], "structure": {"cell": {"a": 16.532, "b": 4.446, "c": 9.748, "beta": 118.47}, "sites": [["K", "4i", 0.1044, 0, 0.4371], ["Sr", "4i", 0.2341, 0, 0.1603], ["In", "4i", 0.4446, 0, 0.1076], ["As", "4i", 0.1181, 0, 0.8011], ["As", "4i", 0.3754, 0, 0.7901]], "relaxed_in": "r²SCAN+rVV10", "starting_structure": "a calculated one from the Alexandria database"}, "values": {"band_gap_eV": 0.78, "gap_type": "indirect, but nearly direct", "valence_top_at": "zone-boundary point k = (0, 0, 0.5)", "conduction_bottom_at": "Γ", "least_direct_gap_eV": 0.8, "least_direct_gap_at": "Γ", "band_gap_with_spin_orbit_eV": 0.76}, "ground_state": {"method": "r²SCAN+rVV10", "program": "dft", "energy_above_hull_meV_per_atom": 47, "band_gap_eV": 0.46, "magnetic_order": "none"}, "notes_on_the_results": {"notes": ["The gap with spin–orbit coupling is HSE06's, less the 0.02 eV that the coupling takes from the gap in r²SCAN on this structure."]}, "run_times": {"this_property": ["HSE06 single point with band energies (10 atoms, 54 k-points, bands at 3 k-points): 14 s on 16 vCPUs (AMD EPYC).", "r²SCAN single point, 2 runs (10 atoms): 8 s (36 k-points) and 12 s (120 k-points) on 4 vCPUs.", "r²SCAN single point with band energies (10 atoms, 96 k-points, bands at 133 k-points): 17 s on 16 vCPUs (Intel Xeon).", "r²SCAN single point with band energies, 3 runs (10 atoms, 96 k-points): from 19 s (bands at 10 k-points) to 25 s (bands at 30 k-points) on 4 vCPUs (Intel Xeon), summing to 68 s.", "r²SCAN+SOC single point with band energies (10 atoms, 48 k-points, with a search for the band edges over many further k-points): 20 s on 16 vCPUs (Intel Xeon).", "Together these used 19 vCPU-minutes.", "Of these, the runs added for a study of the band edges with spin–orbit coupling (methods run: r²SCAN, r²SCAN+SOC) used 16 vCPU-minutes.", "A calculation may also rest on runs that weren't added for it."]}}